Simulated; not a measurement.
{"formula": "Na2Pt(SeO3)2", "space_group": "C2/m", "property": "Bader charges", "method": {"name": "r²SCAN, with Bader's analysis of the density", "program": "our DFT code", "known_error": "In our tests on over 100 crystals, our DFT code's and VASP's mean charges of an element differed by 0.01 e in the median, and by about 0.3 e at most, in perchlorates, where our DFT code's match a calculation with all the electrons."}, "notes": ["Sites are numbered by element in the order of the structure's list, and are given only where an element's atoms differ by 0.05 e or more.", "A Bader charge is not an oxidation state: in a salt it's usually smaller, and in an alloy it also counts how the atoms share the space.", "Our own script averages the atoms' charges, and gives any maximum of the density on a bond between two like atoms of a non-metal or metalloid to those atoms.", "The values leave out spin–orbit coupling.", "The remaining notes are on the crystal's structure and ground state.", "In our tests on compounds of Rh, Ir, Pd, Pt or Au with oxygen or a halogen, the gap in r²SCAN was typically 30 to 50% narrower than HSE06's, which may itself be too wide.", "With spin–orbit coupling a gap in r²SCAN is usually too narrow, so it needn't be nearer the real one than the gap without."], "structure": {"cell": {"a": 11.236, "b": 5.349, "c": 6.766, "beta": 121.18}, "sites": [["Na", "4i", 0.3559, 0, 0.2141], ["Pt", "2a", 0, 0, 0], ["Se", "4i", 0.2986, 0, 0.6987], ["O", "4i", 0.4078, 0, 0.6045], ["O", "8j", 0.1544, 0.2542, 0.1045]], "relaxed_in": "r²SCAN", "starting_structure": "a calculated one from the Alexandria database"}, "values": {"mean_charges_e": {"Na": 0.89, "Pt": 0.93, "Se": 2.0, "O": -1.12}, "charges_of_unlike_sites_e": {"O1": -1.16, "O2": -1.1}, "mean_basin_volumes_Å3": {"Na": 8.6, "Pt": 24.4, "Se": 17.2, "O": 15.3}}, "ground_state": {"method": "r²SCAN", "program": "our DFT code", "energy_above_hull_meV_per_atom": 34, "magnetic_order": "none"}, "notes_on_the_results": {"notes": ["The basins leave out 4% of the cell, where the density is under 0.001 electrons per bohr³."]}, "run_times": {"this_property": ["Our DFT code, r²SCAN single point with Bader charges (11 atoms, 240 k-points): 32 s on 4 vCPUs (Intel Xeon)."]}}